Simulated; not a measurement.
{"fragment": "Al(CH3)", "formula": "AlCH3", "face": "θ-CuAl₂(101)", "about": "Part of a network of reactions for the thermal atomic layer deposition of CuAl2 on itself. The slab was cut from the crystal at rev-vdW-DF2's lattice (a = 6.044, c = 4.870 Å), and is 6.3 Å thick, with its lowest 42% of atoms held and Al and Cu outermost. In rev-vdW-DF2 its surface energy is 20% above that of the lowest face that was tried, (001), at chemical potentials midway between those of the film's equilibria with its two neighbouring solids. In rev-vdW-DF2's tests of this slab with Cl, CO and an adatom, a finer k-mesh than the energies' moved an energy of adsorption by up to 0.03 eV (2.5%), a wider cell (where the site was the same) by 0.01 eV (1.1%), and more held layers by 0.11 eV (10.4%), where the percentages are of those energies' mean size. By rev-vdW-DF2's static energies this ending would take up more Al even at the film's Al-poor limit, so a lone fragment here binds to a face that would probably be partly covered. The film is taken to be this form of the crystal, though it may grow in another, or be amorphous.", "method": "Plane-wave PAW DFT. rev-vdW-DF2 made the structures and vibrations, from starts that learned potentials proposed, and r²SCAN+rVV10, optB88-vdW and RPBE are single points on those structures. optB88-vdW is close kin to rev-vdW-DF2, so their agreement shows little, and RPBE has no dispersion, so it binds large fragments too weakly. A star marks what is adsorbed. Each fragment is alone in its cell on a clean face, where a film that grows is crowded and rough. Energies are electronic, with no zero-point energy unless they say so. The slab is Al48Cu24, with its lowest 30 atoms held, in a cell of 1.41 nm² by 22.5 Å, with a dipole correction. Its k-mesh is 2×2 shifted for structures and 3×3 shifted for energies, which are extrapolated from a Gaussian smearing of 0.2 eV. Each energy had a search for lower electronic states. rev-vdW-DF2's also tested for a magnet, and the other methods have spin only where it found one. Free molecules and solids were relaxed in rev-vdW-DF2 too, in cells and meshes of their own, and each method has one cutoff for them and the slab. Atoms count as bonded within 1.22 times the sum of their covalent radii plus 0.1 Å, and hollows of different stacking aren't told apart. Wavenumbers are with the slab held still, so by the reduced mass the stretch of a bond to one of its atoms is too low, by up to about half where that atom is much the lighter.", "search": "The learned potential PET-MAD relaxed 40 starts, which were made by docking it at random sites. It then tried 16 changes to the lowest. Another learned potential relaxed 96 more starts. DFT relaxed 2 of the proposed structures.", "known_errors": ["Against 9 binding energies of H, O and small molecules on Ru, Rh and Ir, derived from measurements, the mean absolute error was 0.33 eV (29% of the mean size) in rev-vdW-DF2, 0.49 (43%) in r²SCAN+rVV10, 0.33 (29%) in optB88-vdW and 0.29 (25%) in RPBE. In rev-vdW-DF2, all of them were too strong. RPBE's error is mostly that of NH₃ and two alkanes, which it binds too weakly or not at all. In rev-vdW-DF2, 7 differences between them of over 0.2 eV (0.61 on average) were 25% off, and 100% had the right sign. So rev-vdW-DF2 missed our pass mark (0.2 eV and 25%, with differences under 50% off and 85% right in sign). Trends between faces are barely tested. No measured case had a halogen, a precursor or a large ligand, or was on Mo or a compound.", "In all 26 whole reactions that were checked against tabulated enthalpies (of metal halides, carbonyls and RuO₄), all four methods put the way from the gaseous precursor to the film too far uphill, by a mean 1.6 to 1.9 eV a molecule (47% to 57% of the mean size). Their spread doesn't show this error, and how it's shared among the steps is unknown.", "A random 75 early fragments were searched again, about three times as hard and from another seed. In rev-vdW-DF2 that found a state over 0.1 eV lower (3% of a mean formation energy) in 6 of them, by at most 0.8 eV. The larger ones among them had had about 50 to 65 starts on PET-MAD, where later ones have 112."], "first_starts_that_became_something_else_on_PET-MAD": {"Al* + CH3*": 4}, "formation_energy_eV": {"reaction": "Al(solid) + CH4(g) → Al(CH3)* + 0.5 H2(g)", "rev-vdW-DF2": 0.21, "r²SCAN+rVV10": 0.13, "optB88-vdW": 0.17, "RPBE": 0.39, "range": "0.26 eV, 116% of their mean size (0.08 eV without RPBE)", "signs": "agree"}, "in_rev-vdW-DF2": {"bonded": "Al to 5 Al and 1 Cu", "bonds_to_the_slab_Å": {"Al1–Cu(s)": [2.52], "Al1–Al(s)": [2.77, 2.84, 2.92, 2.97, 3.01]}, "own_bonds_Å": {"Al1–C2": 1.98, "C2–H3": 1.1, "C2–H4": 1.1, "C2–H5": 1.1}, "bader_charge_e": 0.45, "bader_charges_e": {"Al1": 1.13, "C2": -0.71, "H3": 0.01, "H4": 0.01, "H5": 0.01}, "work_function_eV": {"clean": 4.6, "with_it": 4.53}, "d_band_centre_of_the_bonded_atoms_when_clean_eV": -3.3, "largest_move_of_a_slab_atom_Å": 0.15, "wavenumbers_cm-1": "49 70 86 131 134 172 597 615 624 1143 1387 1392 2929 3015 3019", "structure_Å": "Al1 0.00 0.00 0.99; C2 -0.23 -0.15 2.94; H3 -1.22 0.24 3.25; H4 0.55 0.42 3.46; H5 -0.16 -1.20 3.25; Al(s) 0.20 0.24 -1.92; Al(s) -1.78 1.73 -0.64; Al(s) 1.23 -2.16 -0.70; Cu(s) 2.20 0.16 -0.24; Al(s) 0.97 2.37 -0.04; Al(s) -2.12 -1.58 -0.07"}, "run_times": ["a search for a fragment's poses with the learned potential PET-MAD (77 atoms): 172 s on 16 vCPUs (AMD EPYC).", "relaxations with a learned potential, and not DFT (77 atoms): 5 s on one shared H100.", "rev-vdW-DF2 relaxation of a slab, 3 runs (72 to 77 atoms): 53 to 205 s each on 16 vCPUs (AMD EPYC, Intel Xeon).", "rev-vdW-DF2 single point on a slab, with a search for lower electronic states, 3 runs (72 to 77 atoms): 18 to 276 s each on 16 vCPUs (AMD EPYC, Intel Xeon).", "r²SCAN+rVV10 single point on a slab, with a search for lower electronic states, 2 runs (72 to 77 atoms): 152 to 174 s each on 16 vCPUs (AMD EPYC, Intel Xeon).", "optB88-vdW single point on a slab, with a search for lower electronic states, 2 runs (72 to 77 atoms): 28 to 33 s each on 16 vCPUs (AMD EPYC).", "RPBE single point on a slab, with a search for lower electronic states, 2 runs (72 to 77 atoms): 21 to 47 s each on 16 vCPUs (AMD EPYC, Intel Xeon).", "rev-vdW-DF2 force constants of an adsorbate by finite differences in the DFT code (77 atoms): 1,179 s on 16 vCPUs (Intel Xeon)."]}